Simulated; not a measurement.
{"formula": "Ta5Nb4Rh2", "space_group": "C2/m", "property": "optical response and colour of a metal", "method": {"name": "r²SCAN", "program": "dft", "known_error": "In our tests on 21 metals, its reflectance near 633 nm missed the measured one by 4 percentage points in the median, but by 19 to 28 in copper, TiN and AuAl₂, and in an earlier test by 38 in VN."}, "notes": ["The spectrum is that of independent particles, without local fields or spin–orbit coupling. The free electrons' damping isn't calculated, but taken as 0.1 eV. The transitions between bands are smeared by 0.1 eV, and their lifetimes, which would smooth peaks and dips, are left out.", "A reflectance is a flat surface's at normal incidence, and the colour is that of its mirror reflection in daylight. They and ε are means over polarisations. The film is free-standing and has that mean ε, and the sunlight is AM1.5G. The sphere is far smaller than the wavelength, and a value for a range is a mean over photon energy.", "The lowest plasmon is taken as the first energy at which ε₁ rises through zero with an ε₂ under 2, or under 5 if that zero is sharp. The strongest peak of energy loss can lie far higher. Over 8 eV ε₁ often grazes zero, so the plasmon can be many eV wide, and another zero could have counted. Its energy hasn't been tested against measurement."], "values": {"unscreened_plasma_energy_of_free_electrons_eV": 4.22, "least_unscreened_plasma_energy_over_polarisations_eV": 3.5, "polarisation_of_plasmon_and_onset": "in the direction in which the crystal conducts best", "lowest_plasmon_eV": 21.64, "interband_onset_eV": null, "reflectance_percent": {"450 nm": 57, "550 nm": 64, "633 nm": 66, "650 nm": 67}, "permittivity_at_633_nm": {"ε1": -10, "ε2": 29}, "interband_ε2": {"0.5 eV": 121, "0.75 eV": 85, "1 eV": 66, "1.25 eV": 52, "1.5 eV": 41, "2 eV": 28, "3 eV": 16, "5 eV": 14}, "plasmonic_quality_−ε1/ε2_at_633_nm": 0.36, "colour_CIELAB": {"L*": 84, "a*": 0, "b*": 6, "C*": 6}, "sunlight_absorbed_by_an_opaque_piece_percent": 32, "daylight_through_a_10_nm_film_percent": 17, "width_of_hyperbolic_range_eV": 0.0, "absorption_of_a_small_sphere_in_water_um2_per_um3": {"400 to 700 nm": 13, "700 to 1350 nm": 3.0}, "mean_interband_ε2_from_800_to_2500_nm": 69}, "structure": {"cell": {"a": 16.481, "b": 3.301, "c": 7.194, "beta": 104.96}, "sites": [["Ta", "2a", 0, 0, 0], ["Ta", "4i", 0.2758, 0, 0.3689], ["Ta", "4i", 0.3653, 0, 0.815], ["Nb", "4i", 0.1822, 0, 0.9092], ["Nb", "4i", 0.4544, 0, 0.2733], ["Rh", "4i", 0.0909, 0, 0.4541]], "relaxed_in": "r²SCAN", "starting_structure": "a calculated one from the Alexandria database"}, "ground_state": {"method": "r²SCAN", "program": "dft", "energy_above_hull_meV_per_atom": 46, "magnetic_order": "none"}, "notes_on_the_results": {"notes": ["The free electrons' plasma energy is 4.22 eV (4.6 along b, 4.5 at 27° from c and 3.5 at 42° from a). The plasmon is given for light polarised in the direction in which the crystal conducts best. That polarisation's ε₁ first rises through zero at 4.06 eV, but with an ε₂ of 14 that is too damped to count as a plasmon. The lowest zero that is sharp, or has little loss, is the plasmon at 21.64 eV.", "For light polarised in the direction in which the crystal conducts best, the ε₂ of the transitions between bands is already over 1 at 0.3 eV, the lowest energy that is looked at, so no onset is given. A clear window, in which it stays under 1 just above the plasmon, is looked for only where the plasmon lies under 5 eV.", "At 633 nm, depending on the polarisation, the reflectance runs from 64 to 70%, a contrast of 6 points.", "The absorption of a small sphere of it in water has no strong, clear peak between 0.5 and 5 eV, but rises to 37 μm² per μm³ by 5 eV. The sphere's plasmon needs ε₁ near −3.5 and a small ε₂.", "From 3.45 eV to 3.85 eV, ε₁ is negative for one polarisation and positive for another, and that is the widest of several such stretches. But to count as hyperbolic it has to be larger in size than ε₂ in both, and no such range is 0.05 eV wide. Within that stretch it comes nearest at 3.56 eV, where ε is −1.8 + 14i along b and 1.1 + 16i nearly perpendicular to the ab plane."]}, "run_times": {"this_property": ["r²SCAN single point with independent-particle optics (11 atoms, 405 k-points, 189 bands, k·p interpolation between the k-points): 76 s on 16 vCPUs (AMD EPYC)."]}}